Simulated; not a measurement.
{"formula": "WO3", "space_group": "P-1", "property": "vacancy", "of": {"defect": "O vacancy", "site": ["O", "2i", 0.2823, 0.488, 0.9947], "charge": 0}, "method": {"name": "r²SCAN supercell, relaxed in a fixed cell", "program": "dft", "known_error": "In 25 pure metals the vacancy's energy was 0.3 eV from the measured one on average and up to 1.1 eV off, and O's in twelve oxides 0.8 eV and up to 1.9; no alloy or metallic compound was checked, and of magnetic compounds only two oxides, whose O vacancies were 0.3 and 0.9 eV too high."}, "notes": ["It is in a supercell of 64 atoms that repeats every 10.5 Å.", "In the compound the chemical potential of O is at most its element's, and wherever it is lower, the vacancy costs less by as much.", "This functional tends to spread electrons that may really be localised, with a distortion and a deep level, and no starting structure was made to localise a single one.", "Only the neutral defect was calculated, though in a crystal with a gap a charged one may cost less.", "An element's sites are numbered in the order in which the structure lists them.", "The values leave out spin–orbit coupling.", "The remaining notes are on the crystal's structure and ground state.", "The gap in r²SCAN is typically 20 to 30% too narrow, by our tests."], "caution": "Some of these results are doubtful; see the notes after them.", "structure": {"cell": {"a": 7.361, "b": 7.525, "c": 7.734, "alpha": 89.02, "beta": 89.31, "gamma": 89.33}, "sites": [["W", "2i", 0.2429, 0.022, 0.284], ["W", "2i", 0.2488, 0.5244, 0.2167], ["W", "2i", 0.2514, 0.5292, 0.7192], ["W", "2i", 0.257, 0.0267, 0.7815], ["O", "2i", -0.0001, 0.9667, 0.2828], ["O", "2i", 0.0019, 0.4663, 0.7805], ["O", "2i", 0.2178, 0.5351, 0.4947], ["O", "2i", 0.2154, 0.0342, 1.0052], ["O", "2i", 0.2169, 0.2586, 0.276], ["O", "2i", 0.214, 0.7588, 0.7693], ["O", "2i", 0.2855, 0.7589, 0.2246], ["O", "2i", 0.2835, 0.2585, 0.731], ["O", "2i", 0.2823, 0.488, 0.9947], ["O", "2i", 0.2843, 0.9871, 0.5054], ["O", "2i", 0.4979, 0.4655, 0.282], ["O", "2i", 0.4996, 0.0331, 0.2153]], "relaxed_in": "r²SCAN", "starting_structure": "a measured one from the Crystallography Open Database"}, "values": {"formation_energy_with_its_atom_put_in_its_element_eV": 3.83, "the_same_with_no_atom_moved_eV": 5.92, "element_as": "O₂ molecules", "change_of_net_moment_muB": 0.0}, "ground_state": {"method": "r²SCAN", "program": "dft", "energy_above_hull_meV_per_atom": 0, "magnetic_order": "none"}, "notes_on_the_results": {"notes": ["Of the sites that DFT relaxed, the cheapest is O9. The energy with no atom moved is rough, since it adds the gain by relaxing as found on the relaxation's coarser k-points.", "Relaxing moves the nearest atom, W, by 0.59 Å outwards. The only distance that shortens by 0.4 Å or more, to under 3.6 Å, is O–W, from 2.16 to 1.75 Å.", "The crystal's gap in r²SCAN is 2.11 eV, and the vacancy leaves 2.0 electrons in the conduction band or near it. Electrons or holes crowd the band of so small a cell, and an estimate of that, 0.09 eV, has been taken off the energy. Even so, the vacancy's energy can lie 0.5 eV from a lone one's.", "The final run's finer k-points raised the vacancy's energy by 0.14 eV, which is included. A learned potential (PET-OMat) gave DFT its first guesses, and found no other low minimum by pushing the atoms around this vacancy. From the undistorted crystal, DFT reached the same energy. Also relaxed: O10, 0.04 eV higher (its largest move is W's 0.61 Å, its shortest new contact is O–W at 1.75 Å and its highest filled level lies about 2.0 eV above the valence band); O4, 0.06 eV higher (its largest move is W's 0.61 Å, its shortest new contact is O–W at 1.75 Å and its highest filled level lies about 2.0 eV above the valence band); O3, 0.11 eV higher (its largest move is W's 0.59 Å, its shortest new contact is O–W at 1.75 Å and its highest filled level lies about 2.0 eV above the valence band); O6, 0.16 eV higher; O8, 0.19 eV higher; O7, 0.20 eV higher; O5, 0.21 eV higher; O1, 0.63 eV higher; O2, 0.64 eV higher; O11, 0.64 eV higher; O12, 0.64 eV higher."]}, "run_times": {"this_property": ["The learned potential PET-OMat, relaxations of a supercell with a vacancy (63 atoms, 12 defect positions): 2.6 min on 16 vCPUs (Intel Xeon).", "r²SCAN relaxation in a fixed cell, 25 runs (8 k-points): from 31 s (64 atoms, 7 steps) to 59 s (63 atoms, 12 steps) on 16 vCPUs (AMD EPYC), summing to 19 min.", "r²SCAN single point, 65 runs: from 10 s (32 atoms, 54 k-points) to 66 s (63 atoms, 8 k-points, spin-polarised) on 16 vCPUs, summing to 32 min.", "r²SCAN single point, 3 runs: from 14 s (32 atoms, 16 k-points) to 4.7 min (63 atoms, 8 k-points, spin-polarised) on 4 vCPUs, summing to 7.3 min.", "Together these used 15 vCPU-hours.", "Its runs, timed or not, include those on the perfect crystal, but not any shared ones behind its element's energy."]}}